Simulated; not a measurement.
{"formula": "Mg2CoV2O8", "space_group": "Cmce", "property": "relaxed structure and formation energy", "method": {"name": "r²SCAN+U (U = 2.3 eV on Co and 1 eV on V)", "program": "dft", "known_error": "On oxides and halides with a U in our tests, it missed measured formation enthalpies by 0.03 eV per atom and volumes by 1% on average. Its competing phases and elements may have used any of our builds. Put on one zero, their energies agreed within 0.13 meV per atom in nine of ten, but about one magnetic run in fifty ended in another state."}, "notes": ["A learned potential took the relaxation's first steps, and DFT finished it. No distortion of lower symmetry was looked for, except any that an order of spins or orbitals brings, so the crystal may be unstable against one.", "The hull is built from a list of measured and predicted phases of these elements, in the same method. Most of those were relaxed by a learned potential and then loosely by DFT, which in a few left the potential's cell as it was.", "The energies of the metals with a U, and of O₂, F₂ and Cl₂, each have a shift that is fitted to measured formation enthalpies.", "A label such as O1 counts that element's sites, in the structure's order.", "The formation energy is relative to hcp Mg, Co's fitted energy, V's fitted energy and O₂'s fitted energy.", "Our list of phases has no other structure of this formula, so none was compared.", "The relaxed crystal is itself among the listed phases, one from the Materials Project.", "In our tests on oxides, the gap in r²SCAN with a U missed measured ones by 0.5 eV on average, and was about as often too wide as too narrow.", "r²SCAN+U can choose the wrong magnetic order, or give one to a crystal that really has none."], "caution": "Some of these results are doubtful; see the notes after them.", "values": {"formation_energy_eV_per_atom": -2.491, "energy_above_hull_meV_per_atom": 0, "band_gap_eV": 2.77, "gap_is_direct": false, "least_direct_gap_eV": 2.79, "density_g_per_cm3": 3.91, "volume_Å3_per_atom": 11.01, "magnetic_order": "ferromagnetic", "kind_of_order_is_decided_in_this_method": false, "net_moment_μB_per_formula_unit": 3.0, "dimensions_of_bonding": 3, "is_polar": false, "nearest_neighbours_Å": {"V–O": 1.7, "Mg–O": 2.02, "Co–O": 2.05}, "neighbours": {"Mg": "6 O (2 at 2.02, 2 at 2.09 and 2 at 2.14 Å) [MgO₆ octahedron, angles 84 to 98°]", "Co": "6 O (2 at 2.05 and 4 at 2.12 Å) [CoO₆ octahedron, angles 79 to 101°]", "V": "4 O (2 at 1.70, 1 at 1.71 and 1 at 1.79 Å) [VO₄ tetrahedron]", "O1": "1 V at 1.79 Å, 1 Co at 2.05 Å and 2 Mg at 2.14 Å", "O2": "1 V at 1.71 Å and 2 Mg at 2.02 Å", "O3": "1 V at 1.70 Å, 1 Mg at 2.09 Å and 1 Co at 2.12 Å"}, "shortest_distances_of_other_pairs_Å": {"Mg–Co": 2.99, "Mg–Mg": 3.02, "Mg–V": 3.35, "V–V": 3.41, "Co–V": 3.45}, "lowest_mixture_of_other_formulas": [{"formula": "Mg3V2O8", "space_group": "Cmce", "share_of_atoms": 0.667, "formation_energy_eV_per_atom": -2.774, "structure_is_from": "the Materials Project"}, {"formula": "Co3V2O8", "space_group": "Cmce", "share_of_atoms": 0.333, "formation_energy_eV_per_atom": -1.917, "structure_is_from": "the Materials Project"}], "energy_above_that_mixture_meV_per_atom": -3}, "structure": {"cell": {"a": 6.034, "b": 11.435, "c": 8.301}, "sites": [["Mg", "8e", 0.25, 0.1345, 0.25], ["Co", "4a", 0, 0, 0], ["V", "8f", 0, 0.1214, 0.6195], ["O", "8f", 0, 0.0017, 0.247], ["O", "8f", 0, 0.249, 0.7266], ["O", "16g", 0.2288, 0.1177, 0.5004]], "relaxed_in": "r²SCAN+U (U = 2.3 eV on Co and 1 eV on V)", "before_relaxation": {"source": "a calculated one from the Materials Project", "space_group": "Cmce", "cell": {"a": 6.117, "b": 11.612, "c": 8.406}, "sites": [["Mg", "8e", 0.25, 0.1348, 0.25], ["Co", "4a", 0, 0, 0], ["V", "8f", 0, 0.1205, 0.6202], ["O", "8f", 0, 0.0031, 0.2456], ["O", "8f", 0, 0.249, 0.7271], ["O", "16g", 0.2302, 0.1168, 0.5]]}}, "notes_on_the_results": {"notes": ["Through its 6 O, Mg shares edges with 2 Mg and 2 Co, and corners with 6 V. Through its 6 O, Co shares edges with 4 Mg, and corners with 6 V. Through its 4 O, V shares corners with 6 Mg and 3 Co.", "The magnetic order is undecided, since the lowest states are too close to rank with confidence.", "Occupations of the d shells' natural orbitals, out of 1 for each spin, with U = 2.3 eV on Co and 1 eV on V: Co, majority 1.00, 0.99 × 2, 0.98 × 2 and minority 0.99 × 2, 0.13, 0.11, 0.04; V, majority 0.36, 0.35, 0.33, 0.30, 0.29 and minority 0.35, 0.34, 0.33, 0.28 × 2.", "The electrons with a U may settle in several states, and this is the lowest that a search found in this cell.", "The band gap is indirect, from Γ to the zone-boundary point k = (0, 1, 0). Both edges of the gap belong to the minority spin. The least direct gap within one spin lies at the zone-boundary point k = (0, 1, 0). Here k is in the reciprocal axes of the conventional cell."]}, "run_times": {"relaxation_and_ground_state": ["The learned potential PET-OMat, first guess at the structure, which DFT may not use (26 atoms): 10 s on 4 vCPUs (AMD EPYC).", "r²SCAN+U single point, 16 runs: from 10 s (26 atoms, 3×3×3 k-mesh, spin-polarised, light settings) to 2.0 min (26 atoms, 144 k-points, spin-polarised) on 4 vCPUs, summing to 12 min.", "r²SCAN+U search for the lowest filling of the orbitals, 2 runs (26 atoms, 12 k-points, spin-polarised, light settings): 15 to 64 s each on 4 vCPUs.", "r²SCAN+U relaxation (26 atoms, 45 k-points, spin-polarised, 6 steps): 47 s on 4 vCPUs (Intel Xeon 6975P-C).", "r²SCAN+U single point with band energies, 2 runs (26 atoms, 144 k-points, spin-polarised): 42 s (bands at 27 k-points) and 45 s (bands at 47 k-points) on 4 vCPUs.", "Together these used 61 vCPU-minutes."]}}